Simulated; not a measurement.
{"series": "Ions by the loss of X from Sn(OH)X2, in the gas", "what_changes": "the ligand X", "about": "These values are gathered from the members' own records, and the series may have further members that aren't given here. A pair of members is compared in the methods that have both. The methods disagree on it if two put it in opposite orders, each by more than any stated margin, and it's otherwise too close to tell if one is within that margin. Signs are counted likewise. A percentage is null where the mean size is within the margin. Agreement between methods doesn't show that they're right.", "quantities": [{"quantity": "the threshold at 0 K of dissociative attachment, with the electron on what is lost, in eV", "methods_and_checks": ["A threshold is the least energy that an electron has to bring for the parts at rest, with no barrier or resonance calculated, and a negative one means that the step gives out energy. Single points in PySCF, in a triple-zeta basis with diffuse functions (quadruple zeta for CCSD(T)), on ωB97X-D3(BJ) structures, with a shared spin–orbit shift and, unless the value is vertical, zero-point energy. A member may never have been made. Each ion has the lowest form that any start reached. Other isomers weren't searched for, and may lie lower. Thresholds of attachment aren't checked against measurements."], "members": [{"member": "e⁻ + SnH2(OH) → SnH(OH) + H⁻ (X = H)", "ωB97M-V": 0.74, "PBE0-D3(BJ)": 0.92, "r²SCAN-D4": 0.93, "B2GP-PLYP-D3(BJ)": 0.88, "CCSD(T)": 0.75}, {"member": "e⁻ + SnMe2(OH) → SnMe(OH) + CH3⁻ (X = Me)", "ωB97M-V": 1.21, "PBE0-D3(BJ)": 1.37, "r²SCAN-D4": 1.33, "B2GP-PLYP-D3(BJ)": 1.21, "CCSD(T)": 1.16}, {"member": "e⁻ + SnF2(OH) → SnF(OH) + F⁻ (X = F)", "ωB97M-V": -0.65, "PBE0-D3(BJ)": -0.54, "r²SCAN-D4": -0.39, "B2GP-PLYP-D3(BJ)": -0.76, "CCSD(T)": -0.66}, {"member": "e⁻ + SnCl2(OH) → SnCl(OH) + Cl⁻ (X = Cl)", "ωB97M-V": -1.82, "PBE0-D3(BJ)": -1.67, "r²SCAN-D4": -1.61, "B2GP-PLYP-D3(BJ)": -1.84, "CCSD(T)": -1.83}], "agreement": {"margin": 0.05, "all methods": {"on_each_member's_sign": {"agree": 4, "disagree": 0}, "on_each_pair's_order": {"agree": 6, "disagree": 0}}, "PBE0-D3(BJ) against ωB97M-V": {"on_each_member's_sign": {"agree": 4, "disagree": 0}, "on_each_pair's_order": {"agree": 6, "disagree": 0}, "mean_difference": 0.15, "mean_absolute_difference_as_percent_of_the_mean_size": 13.6, "mean_absolute_difference_in_changes_between_members_as_percent_of_their_mean_size": 2.1}, "r²SCAN-D4 against ωB97M-V": {"on_each_member's_sign": {"agree": 4, "disagree": 0}, "on_each_pair's_order": {"agree": 6, "disagree": 0}, "mean_difference": 0.195, "mean_absolute_difference_as_percent_of_the_mean_size": 17.6, "mean_absolute_difference_in_changes_between_members_as_percent_of_their_mean_size": 4.2}, "B2GP-PLYP-D3(BJ) against ωB97M-V": {"on_each_member's_sign": {"agree": 4, "disagree": 0}, "on_each_pair's_order": {"agree": 6, "disagree": 0}, "mean_difference": 0.0025, "mean_absolute_difference_as_percent_of_the_mean_size": 6.1, "mean_absolute_difference_in_changes_between_members_as_percent_of_their_mean_size": 7.3}, "CCSD(T) against ωB97M-V": {"on_each_member's_sign": {"agree": 4, "disagree": 0}, "on_each_pair's_order": {"agree": 6, "disagree": 0}, "mean_difference": -0.015, "mean_absolute_difference_as_percent_of_the_mean_size": 1.8, "mean_absolute_difference_in_changes_between_members_as_percent_of_their_mean_size": 1.7}}}, {"quantity": "the threshold at 0 K of dissociative ionisation, in eV", "methods_and_checks": ["A threshold is the least energy that an electron has to bring for the parts at rest, with no barrier or resonance calculated, and a negative one means that the step gives out energy. Single points in PySCF, in a triple-zeta basis with diffuse functions (quadruple zeta for CCSD(T)), on ωB97X-D3(BJ) structures, with a shared spin–orbit shift and, unless the value is vertical, zero-point energy. A member may never have been made. Each ion has the lowest form that any start reached. Other isomers weren't searched for, and may lie lower. The check that follows covers only the members that are marked as within it. On 16 measured thresholds of dissociative ionisation (of halomethanes, three hydrides and three carbonyls), ωB97M-V is off by a mean of 0.25 eV (2.1%), which passes the limit of 3% that was set beforehand, as do its trends."], "members": [{"member": "e⁻ + SnMe2(OH) → SnMe(OH)⁺ + CH3 + 2 e⁻ (X = Me)", "ωB97M-V": 9.5, "PBE0-D3(BJ)": 9.41, "r²SCAN-D4": 9.27, "B2GP-PLYP-D3(BJ)": 9.37, "CCSD(T)": 9.53}, {"member": "e⁻ + SnF2(OH) → SnF(OH)⁺ + F + 2 e⁻ (X = F)", "ωB97M-V": 12.91, "PBE0-D3(BJ)": 12.78, "r²SCAN-D4": 12.93, "B2GP-PLYP-D3(BJ)": 12.88, "CCSD(T)": 13.0}, {"member": "e⁻ + SnCl2(OH) → SnCl(OH)⁺ + Cl + 2 e⁻ (X = Cl)", "ωB97M-V": 11.54, "PBE0-D3(BJ)": 11.51, "r²SCAN-D4": 11.57, "B2GP-PLYP-D3(BJ)": 11.47, "CCSD(T)": 11.54}], "agreement": {"margin": 0.05, "all methods": {"on_each_member's_sign": {"agree": 3, "disagree": 0}, "on_each_pair's_order": {"agree": 3, "disagree": 0}}, "PBE0-D3(BJ) against ωB97M-V": {"on_each_member's_sign": {"agree": 3, "disagree": 0}, "on_each_pair's_order": {"agree": 3, "disagree": 0}, "mean_difference": -0.0833, "mean_absolute_difference_as_percent_of_the_mean_size": 0.7, "mean_absolute_difference_in_changes_between_members_as_percent_of_their_mean_size": 2.9}, "r²SCAN-D4 against ωB97M-V": {"on_each_member's_sign": {"agree": 3, "disagree": 0}, "on_each_pair's_order": {"agree": 3, "disagree": 0}, "mean_difference": -0.06, "mean_absolute_difference_as_percent_of_the_mean_size": 0.8, "mean_absolute_difference_in_changes_between_members_as_percent_of_their_mean_size": 7.6}, "B2GP-PLYP-D3(BJ) against ωB97M-V": {"on_each_member's_sign": {"agree": 3, "disagree": 0}, "on_each_pair's_order": {"agree": 3, "disagree": 0}, "mean_difference": -0.0767, "mean_absolute_difference_as_percent_of_the_mean_size": 0.7, "mean_absolute_difference_in_changes_between_members_as_percent_of_their_mean_size": 2.9}, "CCSD(T) against ωB97M-V": {"on_each_member's_sign": {"agree": 3, "disagree": 0}, "on_each_pair's_order": {"agree": 3, "disagree": 0}, "mean_difference": 0.04, "mean_absolute_difference_as_percent_of_the_mean_size": 0.4, "mean_absolute_difference_in_changes_between_members_as_percent_of_their_mean_size": 2.6}}}, {"quantity": "the threshold at 0 K of dissociative attachment, with the electron on what remains, in eV", "methods_and_checks": ["A threshold is the least energy that an electron has to bring for the parts at rest, with no barrier or resonance calculated, and a negative one means that the step gives out energy. Single points in PySCF, in a triple-zeta basis with diffuse functions (quadruple zeta for CCSD(T)), on ωB97X-D3(BJ) structures, with a shared spin–orbit shift and, unless the value is vertical, zero-point energy. A member may never have been made. Each ion has the lowest form that any start reached. Other isomers weren't searched for, and may lie lower. Thresholds of attachment aren't checked against measurements."], "members": [{"member": "e⁻ + SnMe2(OH) → SnMe(OH)⁻ + CH3 (X = Me)", "ωB97M-V": 0.68, "PBE0-D3(BJ)": 0.64, "r²SCAN-D4": 0.49, "B2GP-PLYP-D3(BJ)": 0.6, "CCSD(T)": 0.6}, {"member": "e⁻ + SnF2(OH) → SnF(OH)⁻ + F (X = F)", "ωB97M-V": 1.93, "PBE0-D3(BJ)": 1.87, "r²SCAN-D4": 2.04, "B2GP-PLYP-D3(BJ)": 1.86, "CCSD(T)": 1.92}, {"member": "e⁻ + SnCl2(OH) → SnCl(OH)⁻ + Cl (X = Cl)", "ωB97M-V": 0.71, "PBE0-D3(BJ)": 0.76, "r²SCAN-D4": 0.83, "B2GP-PLYP-D3(BJ)": 0.65, "CCSD(T)": 0.65}], "agreement": {"margin": 0.05, "all methods": {"on_each_member's_sign": {"agree": 3, "disagree": 0}, "on_each_pair's_order": {"agree": 2, "disagree": 0, "too_close_to_tell": 1}}, "PBE0-D3(BJ) against ωB97M-V": {"on_each_member's_sign": {"agree": 3, "disagree": 0}, "on_each_pair's_order": {"agree": 2, "disagree": 0, "too_close_to_tell": 1}, "mean_difference": -0.0167, "mean_absolute_difference_as_percent_of_the_mean_size": 4.5, "mean_absolute_difference_in_changes_between_members_as_percent_of_their_mean_size": 8.8}, "r²SCAN-D4 against ωB97M-V": {"on_each_member's_sign": {"agree": 3, "disagree": 0}, "on_each_pair's_order": {"agree": 2, "disagree": 0, "too_close_to_tell": 1}, "mean_difference": 0.0133, "mean_absolute_difference_as_percent_of_the_mean_size": 12.7, "mean_absolute_difference_in_changes_between_members_as_percent_of_their_mean_size": 24.8}, "B2GP-PLYP-D3(BJ) against ωB97M-V": {"on_each_member's_sign": {"agree": 3, "disagree": 0}, "on_each_pair's_order": {"agree": 2, "disagree": 0, "too_close_to_tell": 1}, "mean_difference": -0.07, "mean_absolute_difference_as_percent_of_the_mean_size": 6.3, "mean_absolute_difference_in_changes_between_members_as_percent_of_their_mean_size": 1.6}, "CCSD(T) against ωB97M-V": {"on_each_member's_sign": {"agree": 3, "disagree": 0}, "on_each_pair's_order": {"agree": 2, "disagree": 0, "too_close_to_tell": 1}, "mean_difference": -0.05, "mean_absolute_difference_as_percent_of_the_mean_size": 4.5, "mean_absolute_difference_in_changes_between_members_as_percent_of_their_mean_size": 5.6}}}]}